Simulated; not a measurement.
{"formula": "TiNbPt2", "space_group": "P4/mmm", "property": "electric field gradients and quadrupole couplings", "method": {"name": "r²SCAN", "program": "dft", "known_error": "These runs use the DFT code's usual PAW data, as the ground state did."}, "notes": ["The gradients are for atoms at rest. Vzz is the tensor's principal value of largest size. A coupling is the size of eQVzz/h, for the isotope's tabulated quadrupole moment Q (Stone, IAEA, INDC(NDS)-0833, 2021).", "Spin–orbit coupling is left out, which can move the gradients at and beside Pt. In our tests it moved some heavy elements' by next to nothing, and Bi's in Bi₂Se₃ by over half.", "We haven't compared a gradient at Pt with measurement, so the known error doesn't cover it.", "The gradients are those of the magnetic state, whose order, uneven filling of the orbitals or slight distortion can give a site a gradient or an asymmetry that the structure's symmetry forbids. Where it makes a site's atoms differ, the largest is given. An NQR line leaves out the hyperfine field of that order, which would split it.", "The remaining notes are on the crystal's structure and ground state.", "r²SCAN can give a metal moments that are too large, or that the real one lacks, and can choose the wrong order."], "caution": "Some of these results are doubtful; see the notes after them.", "values": {"sites": {"Ti": {"Vzz_1e21_V_per_m2": 0.06, "asymmetry": 0.0, "isotope": "49Ti", "quadrupole_coupling_size_MHz": 0.373, "highest_NQR_line_MHz": 0.08}, "Nb": {"Vzz_1e21_V_per_m2": 0.88, "asymmetry": 0.0, "isotope": "93Nb", "quadrupole_coupling_size_MHz": 6.81, "highest_NQR_line_MHz": 1.14}, "Pt": {"Vzz_1e21_V_per_m2": -10.3, "asymmetry": 0.0, "Vzz_axis": "along c"}}}, "structure": {"cell": {"a": 2.805, "c": 8.009}, "sites": [["Ti", "1a", 0, 0, 0], ["Nb", "1b", 0, 0, 0.5], ["Pt", "2h", 0.5, 0.5, 0.2433]], "relaxed_in": "r²SCAN", "starting_structure": "a calculated one from the Alexandria database"}, "ground_state": {"method": "r²SCAN", "program": "dft", "energy_above_hull_meV_per_atom": 13, "magnetic_order": "ferromagnetic", "kind_of_order_is_decided_in_this_method": false}, "notes_on_the_results": {"notes": ["By Löwdin's projections in the DFT code, Pt's d orbitals hold 8.86 electrons, and dxy + dx²−y² − (dxz + dyz)/2 − dz² is 0.00, with z along the axis of Vzz. These counts move charge from anions to cations, so they compare only between sites with like neighbours, and to about 0.03 electron. A positive imbalance makes Vzz more positive, but uneven p orbitals, which aren't counted, often outweigh it.", "The gradient at Pt is what is left of large parts that cancel.", "At Ti and Nb, a coarser mesh of k-points may change the gradient by up to a quarter, or by 0.04 × 10²¹ V/m² where it is small.", "The remaining notes are on the crystal's structure and ground state.", "The magnetic order is undecided, since the lowest states are too close to rank with confidence."]}, "run_times": {"this_property": ["r²SCAN single point with electric field gradients (4 atoms, 15,680 k-points, spin-polarised): 74 s on 16 vCPUs (Intel Xeon).", "r²SCAN single point with electric field gradients on a coarser k-mesh as a check (4 atoms, 6,174 k-points, spin-polarised): 4.2 min on 4 vCPUs (Intel Xeon).", "r²SCAN single point (4 atoms, 3,456 k-points, spin-polarised): 87 s on 4 vCPUs (AMD EPYC).", "Together these used 42 vCPU-minutes."]}}